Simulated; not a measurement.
{"formula": "V2Ga", "space_group": "Cmcm", "property": "orbital make-up of the electronic states", "method": {"name": "r²SCAN, with Löwdin's projections of the states", "program": "our DFT code", "known_error": "In our tests on 61 crystals, our DFT code and VASP agreed within 0.05 eV on a centre and 1 point on a share nine times in ten, but another choice of orbitals often changes a share by 10 to 60% of itself, and typically moves a centre by 0.1 eV, or by 0.3 for an early metal's d and 0.7 for a metal's p."}, "notes": ["Our DFT code projects the states on free atoms' orbitals, made orthogonal by Löwdin's method, and our own script averages over energy, so counts and shares are approximate.", "A shell's centre is the mean energy of the middle 80% of its filled states, over all its element's atoms, and its marks are the means around their 10% and 90% points. Its count includes its share of the bonds, so a formally empty shell has one too.", "Energies are from the Fermi level, and states are counted down to −17 eV. A shell may have gaps between its marks, so its centre is a mean and needn't be a level. Weight in a distant band can pull a mark far out, and the centre too.", "Densities of states are of both spins, and are converged to about 5%, except beside narrow peaks and in dips. Those at the Fermi level are averaged over about 0.1 eV, so beside a steep edge they take in its tail.", "The rest of the states lies in shells that aren't named, such as most elements' outer s, or in no orbital, as between the atoms. Most metals' empty p shells aren't projected on, so their neighbours' counts and shares take in part of that weight."], "caution": "The crystal's structure or ground state is in some doubt; see the notes after the results.", "structure": {"cell": {"a": 4.066, "b": 12.096, "c": 3.345}, "sites": [["V", "4c", 0, 0.0789, 0.25], ["V", "4c", 0, 0.7616, 0.25], ["Ga", "4c", 0, 0.4084, 0.25]], "relaxed_in": "r²SCAN", "starting_structure": "a calculated one from the Alexandria database"}, "values": {"filled_shells": {"V 3d": {"electrons_per_atom": 4.0, "centre_eV": -1.53, "lower_mark_eV": -3.6, "upper_mark_eV": -0.4}, "Ga 4s": {"electrons_per_atom": 1.1, "centre_eV": -7.1, "lower_mark_eV": -9.4, "upper_mark_eV": -3.5}, "Ga 4p": {"electrons_per_atom": 2.5, "centre_eV": -3.17, "lower_mark_eV": -6.9, "upper_mark_eV": -0.9}}, "states_at_the_fermi_level_per_eV_per_atom": 0.66, "mean_states_per_eV_per_atom_in_ranges_from_the_fermi_level": {"−1.5 to 0 eV": 1.12, "−0.3 to 0 eV": 0.85, "0 to 0.3 eV": 0.56, "0 to 1.5 eV": 0.7}, "shares_at_the_fermi_level_percent": {"V 3d": 87, "Ga 4p": 7, "Ga 4s": 1, "the rest": 5}, "states_at_the_fermi_level_per_eV_per_atom_of_its_element": {"V 3d": 0.86, "Ga 4s": 0.01, "Ga 4p": 0.14}}, "ground_state": {"method": "r²SCAN", "program": "our DFT code", "energy_above_hull_meV_per_atom": 44, "magnetic_order": "antiferromagnetic"}, "notes_on_the_results": {"notes": ["Within 1.5 eV of the Fermi level the density of states, per eV and atom and averaged over about 0.1 eV, is highest (1.72) at −1.30 eV. It stays above half of that from −1.98 to −0.18 eV, which reaches beyond those 1.5 eV. Within 1.5 eV of the Fermi level it is lowest (0.51) at +1.15 eV.", "The remaining notes are on the crystal's structure and ground state.", "Another structure of this formula, one from OQMD in space group I4/mmm, lies 8 meV per atom below the crystal.", "DFT often gives a metal weak moments that the real one lacks, so this one's may not be real.", "In its magnetic order, a distortion strains the crystal by up to 0.2%, which is averaged out in the structure that is given."]}, "run_times": {"this_property": ["Our DFT code, r²SCAN single point with density of states (12 atoms, 330 k-points, 1,980-point k-mesh for the density of states, spin-polarised): 64 s on 16 vCPUs (AMD EPYC)."]}}